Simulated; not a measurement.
{"material": "amorphous Al₃O₃N", "defect": "interstitial O", "method": "These results are calculated by density functional theory, in the hybrid HSE06 unless a key names another functional. The film is modelled by 6 periodic cells, with no surface, which were chosen from 12 for a low energy and a wide gap. First the learned potential PET-MAD-S 1.6 quenched them from the melt at about 60 K/ps, with springs to keep hot anions from pairing. r²SCAN then aged each by keeping whichever of over 100 local disturbances lowered it, and r²SCAN+rVV10 relaxed it to zero stress. Plain r²SCAN then relaxed its atoms once more. Each site is a random hollow of a cell. The film only relaxes about the defect, and isn't melted or annealed with it. The search can move the defect by a bond or more, and to another place at each charge. Our plane-wave PAW DFT code relaxed each charge at fixed volume and spin, first in r²SCAN (500 eV) from distorted starts and from the neighbouring charges' structures, and then in HSE06 (450 eV) from the best of those, at the k-point (¼, ¼, ¼), with Γ too for the band edges. Spin–orbit coupling and zero-point motion are left out. Charged cells have Kumagai and Oba's correction, and vertical levels that of Gake et al., both in our own code, with the film's dielectric constants from perturbation theory in r²SCAN, at Γ in one to three of its cells.", "known_error": "In our tests, mostly on vacancies, H and main-group guests in oxides and nitrides, a site's thermodynamic level in HSE06 moved by 0.05 eV in VASP at the same structures (root mean square), by 0.2 in a cell four times as large, and by 0.2 with 60% more starts, which moved a mean of six sites by 0.1. Most hardly moved, and a few by 1 eV or more. Those starts moved HSE06's vertical levels by 0.4 eV, and formation energies in both HSE06 and r²SCAN by 0.2, apart from two sites in Si₃N₄. Where we compared them, HSE06's gaps of such cells lay from about 1.5 eV under measured ones (SiO₂ and AlN) to about 1 over (Nb₂O₅), so whether a level near an edge is in a real film's gap isn't settled.", "check_against_measurements": "We found no measured level of an identified defect in an amorphous nitride. In HSE06, eleven vertical levels in amorphous oxides were 0.9 eV from measured absorption, photoemission and detrapping energies (root mean square), which misses our bar of 0.6, though an absorption also has the attraction that these leave out. The error in a change was 1.2 eV, against 2.1 for predicting none. HSE06's thermodynamic levels in two silicate glasses failed against redox potentials in melts: under 80% of pairs were in order, and changes were worse than predicting none. A melt compensates each charge and these cells don't, and the errors follow the defect's charge, by about 1 eV for each unit.", "definitions": "A level is the Fermi level at which two relaxed charges are equal in energy, whatever barrier lies between them. A vertical level keeps the atoms of its first charge, and has no attraction between electron and hole. Each method's edges are its own highest filled and lowest empty levels of the same cell with nothing added. They can be tail states, and they and the film's own traps can lie on the miscoordinated atoms that a fast quench leaves. U is the level at which a charge gains an electron less that at which it loses one. It is given only at sites where every carrier is on or beside the defect, so its mean needn't be the difference of the mean levels. A carrier counts as spread if under about half of it lies in a sphere of 15 atoms' volume. So small a cell can't hold a shallow, hydrogen-like state. A state with no unpaired electron is spin-restricted. Each method has its own state of each charge, which is the lowest that it found, except that one with a spread carrier has to be 0.7 eV lower to count, and one with a carrier trapped elsewhere 0.5 eV. Charges that weren't tried can be lower, as the film itself can trap further carriers. A bond is any contact within 0.45 Å of the covalent radii's sum that no third atom bridges at over 80°. Formation energies have the Fermi level at the method's own valence edge, and exchange atoms with O₂ molecules. They leave out what the glass itself gained, where undoing the defect shows a gain. An atom's spin or share is that in its Voronoi cell.", "charges_tried": ["+1", "0", "−1", "−2"], "site": "3 of 6", "place_angstrom": [2.58, 1.86, 1.4], "the_host_cells_atoms_by_number_of_bonds_in_r2scan": {"Al": {"4": 30, "5": 18}, "N": {"4": 16}, "O": {"2": 2, "3": 42, "4": 4}}, "structure_before_relaxing_made_from_the_r2scan_host": {"lattice_angstrom": [[10.847, -0.147, 0.051], [-0.147, 10.408, 0.004], [0.052, 0.003, 10.588]], "positions_angstrom": {"Al1": [5.86, 2.33, 2.82], "Al2": [1.14, 2.17, 2.41], "Al3": [4.69, 9.88, 2.21], "Al4": [3.04, 9.25, 5.79], "Al5": [9.18, 1.27, 5.56], "Al6": [9.52, 7.9, 7.76], "Al7": [4.68, 2.75, 0.03], "Al8": [5.92, 0.43, 5.23], "Al9": [10.06, 4.05, 5.0], "Al10": [2.42, 0.37, 0.4], "Al11": [1.99, 4.56, 0.81], "Al12": [1.47, 9.47, 2.86], "Al13": [9.42, 0.14, 8.49], "Al14": [7.47, 4.76, 3.58], "Al15": [8.58, 6.96, 5.3], "Al16": [4.9, 5.18, 2.05], "Al17": [6.89, 4.05, 8.96], "Al18": [5.64, 7.98, 4.81], "Al19": [2.44, 7.37, 8.73], "Al20": [6.34, 5.87, 6.72], "Al21": [0.89, 0.47, 5.05], "Al22": [10.2, 4.46, 2.13], "Al23": [5.68, 1.52, 8.08], "Al24": [4.37, 9.82, 9.83], "Al25": [8.96, 5.16, 7.71], "Al26": [10.89, 2.48, 7.29], "Al27": [6.15, 7.39, 1.9], "Al28": [7.28, 9.1, 10.59], "Al29": [8.81, 2.18, 2.23], "Al30": [2.03, 5.33, 3.52], "Al31": [9.88, 5.41, 10.22], "Al32": [7.65, 1.55, 0.05], "Al33": [7.11, 3.13, 5.82], "Al34": [10.86, 2.39, 10.4], "Al35": [1.05, 7.64, 5.66], "Al36": [4.49, 4.1, 4.77], "Al37": [3.51, 6.43, 6.39], "Al38": [8.67, 9.84, 3.88], "Al39": [9.2, 7.65, 2.17], "Al40": [1.35, 4.98, 6.85], "Al41": [6.47, 8.73, 7.71], "Al42": [3.14, 1.87, 6.47], "Al43": [3.14, 7.53, 0.86], "Al44": [1.42, 9.88, 8.01], "Al45": [0.61, 7.22, 1.1], "Al46": [10.03, 10.27, 1.04], "Al47": [3.24, 3.97, 8.44], "Al48": [5.34, 6.79, 9.55], "N49": [9.84, 6.17, 1.33], "N50": [2.04, 6.25, 1.81], "N51": [10.41, 4.31, 6.87], "N52": [2.11, 8.34, 7.2], "N53": [4.8, 6.65, 0.9], "N54": [2.94, 9.36, 1.62], "N55": [2.71, 5.7, 8.02], "N56": [0.28, 4.31, 0.18], "N57": [7.26, 4.31, 7.17], "N58": [1.93, 5.99, 5.39], "N59": [0.84, 1.2, 0.79], "N60": [6.37, 2.37, 9.6], "N61": [6.18, 3.52, 4.22], "N62": [-0.07, 8.85, 1.8], "N63": [8.71, -0.05, 10.26], "N64": [1.57, 9.09, 4.64], "O65": [4.05, 1.11, 0.27], "O66": [1.88, 3.29, 7.37], "O67": [5.08, 3.45, 1.61], "O68": [7.68, 0.53, 4.61], "O69": [6.18, 9.21, 5.92], "O70": [4.01, 10.74, 5.91], "O71": [8.46, 3.96, 2.39], "O72": [9.21, 0.36, 2.44], "O73": [1.53, 0.82, 3.41], "O74": [4.01, 7.81, 5.34], "O75": [1.78, 0.65, 6.67], "O76": [6.71, 6.66, 5.12], "O77": [5.5, 5.04, 9.3], "O78": [10.02, 6.49, 8.78], "O79": [7.69, 8.11, 1.38], "O80": [3.37, 2.87, 5.1], "O81": [7.11, 1.71, 1.76], "O82": [9.13, 1.43, 7.29], "O83": [5.59, 9.62, 0.63], "O84": [3.95, 8.03, 9.59], "O85": [6.5, 5.83, 2.6], "O86": [10.93, 1.62, 8.85], "O87": [5.53, 8.53, 3.12], "O88": [6.33, 1.68, 6.46], "O89": [3.89, 5.17, 3.5], "O90": [9.89, 10.2, 5.06], "O91": [8.23, 9.2, 7.74], "O92": [0.24, 4.96, 3.65], "O93": [4.14, 2.42, 7.94], "O94": [1.62, 7.53, 10.26], "O95": [5.42, 7.16, 7.59], "O96": [10.42, 2.67, 2.74], "O97": [10.18, 7.5, 6.08], "O98": [-0.25, 9.47, 8.3], "O99": [6.72, 7.94, 9.44], "O100": [3.24, 3.76, 10.23], "O101": [8.67, 2.87, 5.01], "O102": [8.14, 6.7, 7.09], "O103": [2.55, 10.19, 9.34], "O104": [8.51, 4.61, 9.43], "O105": [8.79, 5.36, 4.62], "O106": [0.13, 2.18, 5.47], "O107": [5.47, 10.18, 8.47], "O108": [4.74, 5.15, 6.16], "O109": [8.63, 8.07, 3.82], "O110": [5.2, 0.76, 3.4], "O111": [9.16, 2.33, 0.44], "O112": [2.15, 3.59, 2.28], "O113": [2.58, 1.86, 1.4]}}, "gap_in_hse06_ev": 4.9, "gap_in_r2scan_ev": 3.96, "levels": [{"charges": "+1/0", "above_valence_edge_in_hse06_ev": 2.39, "below_conduction_edge_in_hse06_ev": 2.51, "above_valence_edge_in_r2scan_ev": 1.68}, {"charges": "0/−1", "above_valence_edge_in_hse06_ev": 2.4, "below_conduction_edge_in_hse06_ev": 2.49, "above_valence_edge_in_r2scan_ev": 1.26, "notes_on_hse06": ["Here neither charge is the lowest anywhere in the gap.", "Here a carrier lies mainly on the film's atoms beyond the defect's first neighbours at charge −1, in a trap that the film has anyway or that the defect made, or the defect has moved."]}, {"charges": "−1/−2", "above_valence_edge_in_hse06_ev": 1.8, "below_conduction_edge_in_hse06_ev": 3.1, "above_valence_edge_in_r2scan_ev": 1.23, "notes_on_hse06": ["Here a carrier lies mainly on the film's atoms beyond the defect's first neighbours at charge −1, in a trap that the film has anyway or that the defect made, or the defect has moved."]}, {"charges": "0/−2", "above_valence_edge_in_hse06_ev": 2.1, "below_conduction_edge_in_hse06_ev": 2.8, "above_valence_edge_in_r2scan_ev": 1.24}, {"charges": "+1/−2", "above_valence_edge_in_hse06_ev": 2.2, "below_conduction_edge_in_hse06_ev": 2.7, "above_valence_edge_in_r2scan_ev": 1.39}], "vertical_levels": [{"from_charge": "+1", "to_charge": "0", "above_valence_edge_in_hse06_ev": 3.77, "below_conduction_edge_in_hse06_ev": 1.13}, {"from_charge": "0", "to_charge": "+1", "above_valence_edge_in_hse06_ev": 1.03, "below_conduction_edge_in_hse06_ev": 3.87}], "states_in_hse06": [{"charge": "+1", "unpaired_electrons": 1, "carriers": "on or beside the defect", "lowest_of_the_charges_tried_at_fermi_levels": "below 2.20 eV", "formation_energy_in_hse06_ev": -3.33, "formation_energy_in_r2scan_ev": -2.72, "correction_included_in_hse06_ev": 0.24, "bonds_of_the_added_O": "Al at 1.79, Al at 1.79, Al at 1.80 Å", "O_atoms_that_moved_over_1.2_angstrom_and_may_have_moved_the_defect": 1, "new_bonds_between_anions": ["N59–N62 at 1.39 Å"], "atoms_with_most_spin": [{"atom": "N59", "spin": 0.64, "from_the_added_atom_angstrom": 2.5, "bonds": "N at 1.39, Al at 1.86, Al at 2.04 Å"}, {"atom": "N62", "spin": 0.23, "from_the_added_atom_angstrom": 3.7, "bonds": "N at 1.39, Al at 1.95, Al at 2.00, Al at 2.00 Å"}], "unpaired_electrons_tried_in_either_method": [1, 3], "starts": {"HSE06": 1, "r²SCAN": 23}, "largest_force_ev_per_angstrom": 0.033, "relaxed_positions_of_atoms_that_moved_over_0.15_angstrom": {"Al2": [1.27, 2.27, 2.5], "Al7": [4.55, 2.66, 0.08], "Al10": [2.21, 0.23, 0.47], "Al12": [1.62, 9.42, 2.94], "Al13": [9.22, 0.05, 8.34], "Al28": [7.11, 9.09, 10.51], "Al34": [11.04, 2.51, 10.39], "Al46": [9.52, 10.59, 0.72], "Al47": [3.59, 4.2, 8.5], "N59": [0.4, -0.64, 0.87], "N63": [8.38, 0.02, 10.04], "O72": [9.12, 0.26, 2.37], "O77": [5.31, 5.02, 9.08], "O91": [8.13, 9.13, 7.61], "O111": [9.36, 2.0, 0.49], "O112": [2.19, 3.71, 2.4], "O113": [1.29, 1.74, 0.78]}}, {"charge": "0", "unpaired_electrons": 0, "carriers": "on or beside the defect", "formation_energy_in_hse06_ev": -0.94, "formation_energy_in_r2scan_ev": -1.04, "bonds_of_the_added_O": "Al at 1.78, Al at 1.80, Al at 1.81 Å", "O_atoms_that_moved_over_1.2_angstrom_and_may_have_moved_the_defect": 1, "new_bonds_between_anions": ["N59–N62 at 1.53 Å"], "other_minima": [{"uncorrected_energy_over_this_in_hse06_ev": 0.18, "unpaired_electrons": 0, "carriers": "some trapped elsewhere in the film"}], "unpaired_electrons_tried_in_either_method": [0, 2], "starts": {"HSE06": 2, "r²SCAN": 29}, "largest_force_ev_per_angstrom": 0.035, "relaxed_positions_of_atoms_that_moved_over_0.15_angstrom": {"Al2": [1.28, 2.26, 2.45], "Al7": [4.56, 2.65, 0.1], "Al10": [2.12, 0.17, 0.46], "Al13": [9.25, 0.06, 8.37], "Al28": [7.14, 9.09, 10.53], "Al34": [11.05, 2.49, 10.38], "Al42": [3.08, 2.0, 6.52], "Al46": [9.57, 10.55, 0.76], "Al47": [3.65, 4.24, 8.53], "N59": [0.42, -0.58, 0.87], "N62": [0.06, 8.74, 1.92], "N63": [8.4, 0.01, 10.06], "O72": [9.07, 0.27, 2.39], "O77": [5.34, 5.04, 9.08], "O91": [8.14, 9.14, 7.63], "O111": [9.37, 1.99, 0.49], "O112": [2.19, 3.72, 2.4], "O113": [1.4, 1.81, 0.72]}}, {"charge": "−1", "unpaired_electrons": 1, "carriers": "some trapped elsewhere in the film", "formation_energy_in_hse06_ev": 1.47, "formation_energy_in_r2scan_ev": 0.22, "correction_included_in_hse06_ev": 0.33, "bonds_of_the_added_O": "Al at 1.76, Al at 1.83, Al at 1.83 Å", "O_atoms_that_moved_over_1.2_angstrom_and_may_have_moved_the_defect": 1, "atoms_with_most_spin": [{"atom": "N54", "spin": 0.44, "from_the_added_atom_angstrom": 3.6, "bonds": "Al at 1.89, Al at 2.00, Al at 2.04, Al at 2.14 Å"}, {"atom": "N50", "spin": 0.43, "from_the_added_atom_angstrom": 4.9, "bonds": "Al at 1.88, Al at 1.91, Al at 1.93, Al at 1.97 Å"}], "other_minima": [{"uncorrected_energy_over_this_in_hse06_ev": 0.09, "unpaired_electrons": 1}, {"uncorrected_energy_over_this_in_hse06_ev": 0.57, "unpaired_electrons": 1, "carriers": "on or beside the defect"}], "unpaired_electrons_tried_in_either_method": [1], "starts": {"HSE06": 3, "r²SCAN": 32}, "largest_force_ev_per_angstrom": 0.052, "relaxed_positions_of_atoms_that_moved_over_0.15_angstrom": {"Al1": [5.93, 2.45, 2.7], "Al2": [1.45, 2.79, 3.14], "Al5": [8.72, 0.97, 5.74], "Al7": [3.81, 2.69, 0.47], "Al8": [5.9, 0.34, 5.1], "Al9": [10.03, 3.77, 5.15], "Al10": [2.27, 0.76, 1.43], "Al11": [2.08, 4.94, -0.69], "Al12": [1.41, 9.09, 2.96], "Al13": [9.25, 0.01, 8.51], "Al14": [7.78, 4.74, 3.58], "Al16": [4.37, 5.18, 1.67], "Al19": [2.39, 8.09, 8.87], "Al21": [0.89, 0.52, 4.83], "Al22": [10.72, 4.43, 1.83], "Al24": [4.22, 9.93, 9.93], "Al26": [11.29, 2.3, 7.22], "Al27": [6.38, 7.33, 2.05], "Al29": [9.1, 2.25, 2.04], "Al30": [2.2, 5.94, 3.69], "Al34": [11.08, 2.35, 10.59], "Al35": [1.02, 7.78, 5.84], "Al36": [4.5, 4.25, 4.65], "Al37": [3.38, 6.68, 6.63], "Al38": [8.85, 9.79, 3.72], "Al39": [9.01, 7.33, 2.27], "Al41": [6.33, 8.77, 7.74], "Al42": [3.14, 2.0, 6.13], "Al44": [0.98, 10.62, 9.23], "Al45": [0.54, 7.44, 1.18], "Al46": [9.91, 10.13, 1.02], "Al47": [3.73, 4.09, 7.98], "N49": [10.01, 6.1, 1.29], "N50": [1.98, 7.32, 2.44], "N51": [10.47, 4.09, 6.96], "N52": [2.33, 8.22, 7.1], "N53": [5.1, 6.7, 0.99], "N54": [3.02, 9.36, 1.8], "N55": [2.58, 5.68, 8.21], "N56": [0.43, 4.37, -0.16], "N58": [1.79, 6.09, 5.48], "N59": [0.75, 0.66, 0.38], "N60": [6.55, 2.29, 9.38], "N61": [6.27, 3.66, 4.15], "N62": [-0.33, 8.83, 2.0], "N64": [1.48, 9.19, 4.76], "O65": [3.83, 0.97, 0.31], "O66": [2.17, 3.41, 7.01], "O68": [7.64, 0.19, 4.53], "O69": [6.01, 9.19, 5.98], "O70": [3.95, 10.8, 5.68], "O71": [9.06, 3.88, 2.72], "O72": [9.25, 0.51, 2.39], "O73": [1.53, 0.8, 3.16], "O74": [3.95, 7.76, 5.19], "O75": [1.55, 1.13, 6.36], "O77": [5.47, 5.11, 9.01], "O79": [7.75, 8.26, 1.39], "O80": [3.36, 2.93, 4.62], "O81": [7.28, 2.05, 1.69], "O82": [9.52, 1.27, 7.3], "O84": [3.97, 8.03, 9.78], "O85": [7.49, 6.13, 2.6], "O86": [11.48, 1.74, 8.87], "O88": [6.62, 1.48, 6.37], "O89": [3.91, 5.36, 3.4], "O90": [9.89, 10.45, 4.98], "O92": [1.18, 4.67, 3.01], "O93": [4.41, 2.49, 7.39], "O96": [10.92, 2.6, 1.95], "O98": [-0.3, 9.5, 8.53], "O100": [3.26, 3.51, 9.65], "O101": [8.65, 2.65, 5.16], "O103": [2.55, 9.9, 9.16], "O105": [9.03, 5.28, 4.79], "O106": [0.42, 2.72, 4.64], "O108": [4.53, 5.08, 6.28], "O110": [5.34, 0.83, 3.29], "O111": [9.25, 2.41, 0.22], "O112": [2.95, 5.54, 0.71], "O113": [2.59, 2.53, 1.73]}}, {"charge": "−2", "unpaired_electrons": 0, "lowest_of_the_charges_tried_at_fermi_levels": "above 2.20 eV", "formation_energy_in_hse06_ev": 3.26, "formation_energy_in_r2scan_ev": 1.45, "correction_included_in_hse06_ev": 0.71, "bonds_of_the_added_O": "Al at 1.76, Al at 1.84, Al at 1.86 Å", "O_atoms_that_moved_over_1.2_angstrom_and_may_have_moved_the_defect": 1, "unpaired_electrons_tried_in_either_method": [0], "starts": {"HSE06": 2, "r²SCAN": 14}, "largest_force_ev_per_angstrom": 0.032, "relaxed_positions_of_atoms_that_moved_over_0.15_angstrom": {"Al1": [5.92, 2.47, 2.7], "Al2": [1.39, 2.74, 3.14], "Al5": [8.76, 0.96, 5.71], "Al7": [3.79, 2.75, 0.46], "Al8": [5.92, 0.33, 5.1], "Al9": [10.01, 3.77, 5.16], "Al10": [2.32, 0.74, 1.44], "Al11": [2.08, 4.96, -0.68], "Al12": [1.58, 8.93, 2.93], "Al13": [9.25, 0.0, 8.51], "Al14": [7.77, 4.74, 3.59], "Al16": [4.36, 5.21, 1.71], "Al19": [2.37, 8.1, 8.91], "Al20": [6.23, 5.83, 6.91], "Al21": [0.92, 0.44, 4.8], "Al22": [10.7, 4.4, 1.84], "Al24": [4.2, 9.95, 9.98], "Al26": [11.27, 2.26, 7.16], "Al27": [6.36, 7.37, 2.12], "Al29": [9.08, 2.24, 2.03], "Al30": [2.13, 5.88, 3.68], "Al34": [11.07, 2.34, 10.59], "Al35": [1.01, 7.75, 5.83], "Al36": [4.5, 4.24, 4.68], "Al37": [3.35, 6.65, 6.66], "Al38": [8.88, 9.76, 3.71], "Al39": [9.0, 7.32, 2.27], "Al41": [6.31, 8.76, 7.77], "Al42": [3.15, 1.94, 6.11], "Al44": [0.97, 10.62, 9.23], "Al45": [0.52, 7.36, 1.22], "Al46": [9.94, 10.11, 1.04], "Al47": [3.61, 4.02, 7.93], "Al48": [5.35, 6.84, 9.72], "N49": [9.95, 6.06, 1.29], "N50": [1.9, 7.18, 2.44], "N51": [10.44, 4.08, 6.97], "N52": [2.3, 8.19, 7.13], "N53": [5.08, 6.76, 1.08], "N54": [3.03, 9.48, 1.82], "N55": [2.55, 5.64, 8.19], "N56": [0.44, 4.37, -0.14], "N58": [1.76, 6.07, 5.48], "N59": [0.76, 0.67, 0.38], "N60": [6.57, 2.28, 9.35], "N61": [6.26, 3.67, 4.16], "N62": [-0.34, 8.8, 2.0], "O65": [3.85, 1.06, 0.2], "O66": [2.12, 3.38, 6.97], "O68": [7.66, 0.17, 4.54], "O69": [6.03, 9.19, 6.01], "O70": [3.95, 10.75, 5.68], "O71": [9.03, 3.85, 2.74], "O72": [9.24, 0.49, 2.38], "O73": [1.55, 0.88, 3.21], "O75": [1.56, 1.07, 6.34], "O76": [6.66, 6.55, 5.23], "O77": [5.58, 5.19, 9.09], "O79": [7.73, 8.28, 1.43], "O80": [3.41, 2.9, 4.65], "O81": [7.27, 2.05, 1.68], "O82": [9.52, 1.24, 7.28], "O83": [5.57, 9.77, 0.68], "O84": [3.95, 8.03, 9.83], "O85": [7.47, 6.13, 2.62], "O86": [11.46, 1.73, 8.85], "O87": [5.64, 8.54, 3.26], "O88": [6.57, 1.49, 6.37], "O89": [3.87, 5.33, 3.43], "O90": [9.91, 10.41, 4.96], "O92": [1.11, 4.58, 3.06], "O93": [4.35, 2.43, 7.41], "O95": [5.27, 7.22, 7.57], "O96": [10.88, 2.58, 1.95], "O97": [10.13, 7.59, 6.2], "O98": [-0.3, 9.49, 8.54], "O100": [3.25, 3.54, 9.63], "O101": [8.63, 2.64, 5.17], "O103": [2.53, 9.9, 9.17], "O105": [9.01, 5.28, 4.8], "O106": [0.39, 2.72, 4.72], "O108": [4.51, 5.05, 6.33], "O109": [8.67, 8.0, 3.96], "O110": [5.36, 0.86, 3.32], "O111": [9.24, 2.41, 0.22], "O112": [2.99, 5.54, 0.68], "O113": [2.58, 2.54, 1.72]}}]}